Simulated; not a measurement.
{"formula": "LiCa3RuO6", "space_group": "R-3c", "property": "band gap and magnetic moments under pressure", "method": {"name": "r²SCAN, from cells of slightly less and more volume with the shape and atoms relaxed, at 0 K", "program": "dft", "known_error": "In our tests of r²SCAN on nine mostly stiff crystals without moments, the gap's dE/d ln V was on average 1.0 eV from the measured one and its dE/dP 7 meV per GPa, though a soft crystal's error per GPa can be many times that, and those tests say nothing of a magnet's slopes."}, "notes": ["The remaining notes are on the crystal's structure and ground state.", "r²SCAN can choose the wrong magnetic order, or give one to a crystal that really has none."], "caution": "The crystal's structure or ground state is in some doubt; see the notes after the results.", "values": {"gap_slope_with_pressure_meV_per_GPa": -11.3, "gap_slope_with_log_volume_eV": 1.29, "least_direct_gap_slope_with_log_volume_eV": 1.29, "log_moment_slope_with_log_volume": 0.15, "hydrostatic_bulk_modulus_GPa": 114}, "structure": {"cell": {"a": 9.213, "c": 10.705}, "sites": [["Li", "6a", 0, 0, 0.25], ["Ca", "18e", 0.3567, 0, 0.25], ["Ru", "6b", 0, 0, 0], ["O", "36f", 0.0281, 0.1842, 0.3939]], "relaxed_in": "r²SCAN", "starting_structure": "a calculated one from the Materials Project"}, "ground_state": {"method": "r²SCAN", "program": "dft", "energy_above_hull_meV_per_atom": 0, "band_gap_eV": 1.55, "magnetic_order": "antiferromagnetic"}, "notes_on_the_results": {"notes": ["With 2% less and more volume (steps of 0.02 in ln V), and the shape and atoms relaxed, in the same magnetic order, the pressure changes by +2.38 and −2.17 GPa, which is a bulk modulus of 114 GPa. Each 1% of volume changes a by 0.33% and c by 0.35%.", "The r²SCAN gap changes by −26 meV when squeezed and by +26 meV when stretched, so dE/d ln V is 1.29 eV and dE/dP is −11.3 meV per GPa.", "The gap stays direct, so the least direct gap has nearly the same slope.", "The integral of the spin density's size, which is 0.27 μB per atom, changes by −0.31% when squeezed and by +0.30% when stretched, so d ln m/d ln V is 0.15.", "The remaining notes are on the crystal's structure and ground state.", "Without a U, the gap in r²SCAN of a compound with moments on an open d shell can be several times too narrow.", "The ground state leaves out spin–orbit coupling, which is strong on Ru, and can change or remove the moments, and with them the order and any gap."]}, "run_times": {"this_property": ["r²SCAN relaxation in a fixed cell, 5 runs (22 atoms, 175 k-points, spin-polarised): from 20 s to 32 s (both of those: 3 steps) on 16 vCPUs (AMD EPYC), summing to 2.2 min.", "r²SCAN single point with band energies, 3 runs (22 atoms, 175 k-points, bands at 35 k-points, spin-polarised): 17 to 26 s each on 16 vCPUs (AMD EPYC), summing to 64 s.", "Together these used 52 vCPU-minutes."]}}